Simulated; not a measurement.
{"material": "amorphous SiO₂/largely crystalline HfO₂ with an oxide layer of 75% B and 25% Lu", "family": "dipole layers between amorphous silica and largely crystalline hafnia", "design": {"dopant": "Lu", "codopant": "B", "share": 75}, "added_cations_1e14_per_cm2": {"B": 5.44, "Lu": 1.81}, "method": "Learned potentials made this structure. NEP89 quenched the two films, and PET-MAD relaxed them, and then, with every mass set to 25 u, melted the middle of the stack at 5000 K, held it at 3200 K for 4.5 ps, cooled it to 1400 K in 9 ps and then to 100 K, and relaxed it. r²SCAN at 500 eV (PAW, Γ point, dipole correction) then relaxed it for up to 12 steps, towards 0.12 eV/Å. Atoms tagged 0 stayed where the potentials put them, and those tagged 2 moved as one body. The undoped stacks' and crystalline oxides' values were calculated beforehand in the DFT code, with the same PAW files. A threshold shift is the vacuum step of a blank, which is the same stack with a layer of HfO₂, less this stack's.", "check_against_measurements": "This method missed its check: for six elements, differences between mean shifts were 0.32 V off, where 0.25 was allowed and predicting no change gives 0.44. That supports a large change's direction, and not its size. The other quantities are unchecked. No measured shift was compared for B. No measured shift was compared for Lu.", "limits": "There is no silicon channel, gate metal or fixed charge, and the layer was put at the interface by hand. The potentials have no explicit long-range electrostatics. PET-MAD's energies favour large dipoles more than r²SCAN's do, so it probably exaggerates differences between layers. The slab's free faces can set its gap. The melt's height is fixed by an assumed volume for each oxide, which the added thickness mostly repeats.", "note": "This is one small glass. Its step scatters from glass to glass by 0.6 to 1.2 V, depending on the layer, so only the mean of many is a prediction. A state's shares are as the DFT code divides it among the atoms, and another division would give other shares.", "zero_of_the_shifts": "The blank only adds HfO₂ to HfO₂, which should shift nothing, yet its vacuum step lies 0.26 ± 0.05 V from that of the stack with no layer, for an unknown cause. So the zero of these shifts is unsure by about that much, and those from the blank were mostly more negative than the measured ones. This layer's mean shift is negative from the blank and positive from the stack with no layer, so the calculation doesn't show which way it moves a threshold.", "threshold_shift_of_all_cells_V": {"mean": -0.133, "standard_error": 0.079, "cells": 128, "mean_from_the_stack_with_no_layer": 0.132}, "r2SCAN": {"vacuum_step_hafnia_less_silica_eV": -2.036, "slab_gap_eV": 4.267, "highest_filled_state_shares": {"O": 0.94, "Si": 0.01, "Hf": 0.03, "Lu": 0.01, "B": 0.02}, "lowest_empty_state_shares": {"O": 0.4, "Si": 0.0, "Hf": 0.6, "Lu": 0.0, "B": 0.0}, "threshold_shift_V": 0.865, "largest_force_left_eV_per_angstrom": 0.057, "dopants": {"B": {"effective_coordination_number": 2.81, "oxygen_bond_angstrom": 1.353, "share_of_its_oxygens_on_Si": 0.27, "share_of_its_oxygens_on_Hf": 0.47}, "Lu": {"effective_coordination_number": 6.63, "oxygen_bond_angstrom": 2.299, "share_of_its_oxygens_on_Si": 0.0, "share_of_its_oxygens_on_Hf": 0.83}}, "Si_O_Si_bridges": 45, "oxygens_on_one_Si": 6, "O_O_bonds": 0}, "structure_from_the_learned_potentials": {"cell_angstrom": [10.5, 10.5, 29.0], "elements": "O O O O O Si Si O O O O O O O Si O O Si O O O Si Si Si Si O O Si O O O Si O Si O O O O O O O Si O O O Si O Si O O Si Si O O Si O Si O O Si Si O O O Si O Si O O Si O Si Hf Hf Hf Hf Hf O O O O Hf O O Hf O Hf Hf Hf O O O O Hf O Hf O O O O O O O O O O O O O O O Hf Hf O Hf O Hf O O O Hf O Hf O O O O Hf O Hf O Hf Hf Hf O O O O O O O O O Hf O O O Lu O O B B B B O O O O O O O B Lu B", "tags": "11101111001111100001111010001011000001101101100001000001001011000110000121212121212221212211122211122221221121121221221211112211111121221221221111111111111111111111", "positions_angstrom": [[3.555, 8.096, 13.103], [2.608, 7.728, 10.627], [2.209, 4.553, 10.146], [6.349, 4.383, 5.899], [6.978, 8.943, 9.451], [3.374, 7.074, 11.906], [1.96, 4.476, 11.747], [4.833, 6.494, 11.469], [3.03, 7.819, 6.251], [0.044, 4.913, 8.629], [10.28, 0.233, 10.14], [8.424, 2.877, 12.215], [9.439, 8.394, 10.002], [6.956, 4.921, 11.529], [0.836, 0.364, 11.362], [4.617, 9.996, 6.419], [5.6, 1.878, 5.905], [1.66, 4.864, 8.686], [2.139, 3.711, 7.653], [2.431, 5.854, 12.416], [7.393, 7.438, 11.551], [6.975, 3.314, 11.534], [2.469, 8.972, 9.611], [7.954, 4.515, 6.163], [6.356, 6.307, 10.992], [3.749, 8.804, 8.6], [10.024, 2.492, 7.585], [2.183, 3.877, 6.032], [6.73, 2.792, 10.001], [4.959, 3.397, 7.978], [9.212, 9.454, 14.63], [9.919, 3.054, 11.529], [3.728, 3.622, 5.602], [8.817, 10.15, 6.299], [9.662, 0.844, 5.567], [1.021, 2.878, 5.437], [1.15, 9.013, 8.598], [5.677, 2.781, 12.366], [6.407, 6.395, 9.37], [2.187, 6.271, 8.09], [0.343, 4.316, 12.013], [4.172, 2.31, 11.879], [5.723, 0.973, 8.378], [0.548, 10.194, 12.816], [2.201, 10.268, 10.633], [6.803, 7.678, 8.45], [1.872, 5.429, 5.624], [10.202, 9.527, 9.082], [5.679, 7.827, 7.281], [5.862, 10.266, 12.141], [5.149, 3.364, 6.35], [10.038, 2.383, 5.957], [9.385, 9.998, 7.8], [8.171, 4.303, 7.778], [5.798, 0.552, 6.796], [4.216, 2.215, 10.248], [9.48, 3.697, 8.526], [8.848, 3.365, 5.417], [0.573, 1.923, 11.72], [4.233, 8.568, 7.086], [8.001, 8.683, 10.708], [9.404, 3.139, 10.005], [7.244, 10.468, 6.416], [8.555, 5.945, 5.646], [9.135, 7.288, 6.366], [2.967, 3.318, 12.3], [5.404, 2.356, 9.156], [8.223, 7.359, 7.725], [0.26, 7.228, 6.543], [1.817, 6.752, 6.579], [8.934, 8.699, 5.564], [0.242, 9.949, 14.4], [0.988, 1.357, 23.147], [5.265, 4.84, 19.522], [3.583, 3.108, 22.062], [0.085, 8.43, 19.421], [8.831, 6.608, 22.039], [4.04, 1.475, 17.948], [2.466, 4.856, 21.766], [6.498, 6.502, 19.79], [7.712, 4.858, 21.754], [2.655, 3.118, 18.134], [4.954, 3.112, 23.536], [7.396, 10.102, 23.572], [6.248, 1.356, 23.158], [1.177, 10.196, 19.683], [3.584, 6.609, 22.059], [5.374, 1.34, 19.497], [8.829, 10.107, 22.038], [2.14, 3.105, 23.583], [4.399, 4.353, 17.592], [9.232, 4.948, 17.953], [3.907, 10.259, 19.948], [6.248, 4.857, 23.156], [10.198, 3.107, 23.514], [0.992, 4.855, 23.149], [3.834, 3.209, 19.902], [3.536, 10.122, 16.351], [6.187, 3.148, 16.374], [4.993, 1.364, 21.577], [4.994, 8.358, 21.575], [7.397, 6.608, 23.57], [2.139, 6.608, 23.576], [1.482, 8.504, 17.86], [7.712, 8.357, 21.751], [10.24, 1.361, 21.557], [6.705, 8.202, 17.912], [9.135, 2.968, 19.834], [10.241, 8.361, 21.559], [2.211, 3.231, 16.031], [3.846, 0.874, 12.56], [6.25, 8.355, 23.154], [7.972, 6.597, 18.343], [7.396, 3.109, 23.572], [0.992, 8.358, 23.146], [3.887, 6.43, 19.769], [3.581, 10.111, 22.058], [4.952, 10.111, 23.53], [3.971, 8.415, 18.235], [2.138, 10.108, 23.58], [2.636, 6.828, 18.025], [9.147, 6.611, 19.952], [2.782, 10.1, 18.234], [9.201, 8.261, 17.941], [10.199, 6.609, 23.513], [4.952, 6.609, 23.535], [6.751, 1.165, 17.926], [5.394, 8.265, 19.538], [7.4, 10.166, 16.036], [3.24, 8.602, 15.005], [1.156, 3.031, 19.523], [0.138, 4.903, 19.415], [8.83, 3.108, 22.039], [10.491, 1.349, 19.481], [2.465, 1.36, 21.764], [10.241, 4.856, 21.561], [6.435, 10.01, 19.689], [2.468, 8.361, 21.766], [4.991, 4.862, 21.576], [1.122, 6.705, 19.609], [10.196, 10.113, 23.512], [7.712, 1.357, 21.761], [9.102, 10.189, 19.777], [7.812, 9.901, 18.104], [1.35, 1.252, 17.61], [6.581, 5.076, 17.656], [7.414, 0.322, 13.826], [5.333, 0.889, 15.986], [1.311, 8.882, 14.883], [8.144, 9.918, 11.744], [3.15, 2.781, 15.322], [4.809, 0.008, 13.019], [0.243, 1.085, 16.751], [8.039, 10.124, 14.846], [4.818, 10.027, 14.282], [4.169, 2.292, 14.795], [9.545, 1.254, 17.49], [6.404, 3.15, 19.557], [1.769, 4.937, 18.041], [0.345, 0.764, 15.44], [3.23, 6.994, 16.125], [7.147, 10.331, 12.57], [7.898, 3.083, 18.012], [5.67, 4.177, 17.026]]}, "structure_after_r2SCAN": {"cell_angstrom": [10.5, 10.5, 29.0], "elements": "O O O O O Si Si O O O O O O O Si O O Si O O O Si Si Si Si O O Si O O O Si O Si O O O O O O O Si O O O Si O Si O O Si Si O O Si O Si O O Si Si O O O Si O Si O O Si O Si Hf Hf Hf Hf Hf O O O O Hf O O Hf O Hf Hf Hf O O O O Hf O Hf O O O O O O O O O O O O O O O Hf Hf O Hf O Hf O O O Hf O Hf O O O O Hf O Hf O Hf Hf Hf O O O O O O O O O Hf O O O Lu O O B B B B O O O O O O O B Lu B", "tags": "11101111001111100001111010001011000001101101100001000001001011000110000121212121212221212211122211122221221121121221221211112211111121221221221111111111111111111111", "positions_angstrom": [[3.597, 8.124, 13.07], [2.599, 7.737, 10.622], [2.203, 4.558, 10.152], [6.349, 4.383, 5.899], [6.983, 8.95, 9.448], [3.376, 7.085, 11.892], [1.95, 4.496, 11.75], [4.826, 6.472, 11.465], [3.03, 7.819, 6.251], [0.044, 4.913, 8.629], [10.296, 0.235, 10.133], [8.42, 2.889, 12.218], [9.444, 8.39, 10.001], [6.992, 4.947, 11.513], [0.872, 0.387, 11.332], [4.617, 9.996, 6.419], [5.6, 1.878, 5.905], [1.66, 4.864, 8.686], [2.139, 3.711, 7.653], [2.425, 5.876, 12.416], [7.363, 7.478, 11.561], [6.98, 3.341, 11.519], [2.471, 8.979, 9.601], [7.954, 4.515, 6.163], [6.354, 6.324, 10.993], [3.749, 8.804, 8.6], [10.024, 2.492, 7.585], [2.183, 3.877, 6.032], [6.732, 2.797, 9.998], [4.959, 3.397, 7.978], [9.36, 9.512, 14.62], [9.915, 3.066, 11.528], [3.728, 3.622, 5.602], [8.817, 10.15, 6.299], [9.662, 0.844, 5.567], [1.021, 2.878, 5.437], [1.15, 9.013, 8.598], [5.665, 2.857, 12.351], [6.402, 6.406, 9.375], [2.187, 6.271, 8.09], [0.336, 4.328, 12.026], [4.175, 2.354, 11.866], [5.723, 0.973, 8.378], [0.65, 10.219, 12.797], [2.232, 10.294, 10.602], [6.803, 7.678, 8.45], [1.872, 5.429, 5.624], [10.202, 9.527, 9.082], [5.679, 7.827, 7.281], [5.963, 10.441, 12.102], [5.149, 3.364, 6.35], [10.038, 2.383, 5.957], [9.385, 9.998, 7.8], [8.171, 4.303, 7.778], [5.798, 0.552, 6.796], [4.214, 2.24, 10.241], [9.48, 3.697, 8.526], [8.848, 3.365, 5.417], [0.571, 1.938, 11.7], [4.233, 8.568, 7.086], [8.01, 8.693, 10.703], [9.399, 3.147, 10.009], [7.244, 10.468, 6.416], [8.555, 5.945, 5.646], [9.135, 7.288, 6.366], [2.955, 3.335, 12.309], [5.408, 2.36, 9.152], [8.223, 7.359, 7.725], [0.26, 7.228, 6.543], [1.817, 6.752, 6.579], [8.934, 8.699, 5.564], [0.382, 10.022, 14.383], [1.288, 1.399, 23.121], [5.542, 4.874, 19.495], [3.882, 3.149, 22.036], [0.34, 8.475, 19.388], [9.131, 6.649, 22.013], [4.286, 1.525, 17.909], [2.766, 4.898, 21.74], [6.785, 6.519, 19.764], [8.011, 4.9, 21.728], [2.916, 3.166, 18.096], [5.253, 3.153, 23.509], [7.695, 10.143, 23.546], [6.547, 1.397, 23.132], [1.433, 10.253, 19.664], [3.883, 6.651, 22.033], [5.626, 1.392, 19.465], [9.129, 10.149, 22.012], [2.44, 3.146, 23.557], [4.654, 4.408, 17.563], [9.506, 4.985, 17.929], [4.164, 10.323, 19.921], [6.548, 4.899, 23.129], [10.498, 3.148, 23.488], [1.292, 4.896, 23.123], [4.11, 3.247, 19.872], [3.775, 10.144, 16.344], [6.41, 3.164, 16.347], [5.293, 1.405, 21.55], [5.293, 8.399, 21.549], [7.696, 6.649, 23.544], [2.438, 6.649, 23.55], [1.72, 8.551, 17.842], [8.012, 8.398, 21.725], [10.54, 1.402, 21.531], [6.948, 8.218, 17.892], [9.412, 3.022, 19.813], [10.54, 8.403, 21.533], [2.447, 3.302, 15.999], [3.878, 0.91, 12.55], [6.549, 8.396, 23.128], [8.244, 6.624, 18.307], [7.696, 3.15, 23.546], [1.292, 8.4, 23.12], [4.171, 6.47, 19.75], [3.881, 10.152, 22.032], [5.252, 10.152, 23.504], [4.207, 8.457, 18.235], [2.437, 10.15, 23.553], [2.883, 6.88, 17.996], [9.422, 6.652, 19.919], [3.026, 10.143, 18.217], [9.442, 8.307, 17.919], [10.499, 6.65, 23.487], [5.252, 6.65, 23.509], [7.003, 1.213, 17.922], [5.655, 8.273, 19.506], [7.557, 10.182, 16.035], [3.39, 8.669, 14.97], [1.436, 3.054, 19.488], [0.41, 4.94, 19.388], [9.129, 3.15, 22.013], [10.743, 1.396, 19.45], [2.764, 1.401, 21.738], [10.54, 4.897, 21.535], [6.679, 10.035, 19.662], [2.767, 8.403, 21.739], [5.29, 4.904, 21.55], [1.387, 6.752, 19.586], [10.496, 10.155, 23.486], [8.011, 1.398, 21.734], [9.359, 10.233, 19.749], [8.033, 9.928, 18.098], [1.569, 1.281, 17.544], [6.848, 5.105, 17.604], [7.516, 0.35, 13.834], [5.546, 0.933, 15.952], [1.466, 8.993, 14.914], [8.211, 9.918, 11.746], [3.362, 2.841, 15.267], [4.895, 0.091, 12.976], [0.445, 1.158, 16.708], [8.179, 10.156, 14.834], [4.939, 10.059, 14.219], [4.37, 2.321, 14.747], [9.764, 1.348, 17.461], [6.68, 3.2, 19.535], [2.026, 4.98, 18.028], [0.482, 0.865, 15.386], [3.418, 7.062, 16.092], [7.24, 10.398, 12.56], [8.16, 3.122, 17.964], [5.92, 4.214, 16.991]]}, "run_times": ["melt and quench of 2 cells with the learned potential PET-MAD, 64 runs (164 atoms): 1,990 to 3,538 s each on 4 vCPUs (AMD EPYC, Intel Xeon).", "r²SCAN relaxation, 128 runs (164 atoms): 103 to 1,039 s each on 16 vCPUs (AMD EPYC, Intel Xeon).", "HSE06 single point, 4 runs (164 atoms): 439 to 869 s each on 16 vCPUs (AMD EPYC, Intel Xeon)."]}